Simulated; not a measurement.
{"formula": "Sr5Ca3Mn5Ti3O24", "space_group": "P1", "property": "band gap", "method": {"name": "HSE06, without phonons or spin–orbit coupling", "program": "dft", "known_error": "In our tests on 44 magnetic insulators of 3d metals, HSE06 missed the measured gap, mostly an edge of absorption, by 0.7 eV on average, and was usually too wide."}, "notes": ["The remaining notes are on the crystal's structure and ground state.", "r²SCAN+U can choose the wrong magnetic order, or give one to a crystal that really has none."], "caution": "The crystal's structure or ground state is in some doubt; see the notes after the results.", "values": {"band_gap_eV": 2.08, "gap_type": "direct", "valence_top_at": "Γ", "conduction_bottom_at": "Γ", "least_direct_gap_eV": 2.08, "sizes_of_the_largest_moments_within_atomic_spheres_μB": {"Mn": 2.57}}, "structure": {"cell": {"a": 7.633, "b": 7.629, "c": 7.619, "alpha": 90.01, "beta": 89.99, "gamma": 90.19}, "sites": [["Sr", "1a", 0, 0, 0], ["Sr", "1a", -0.0052, -0.0101, 0.4969], ["Sr", "1a", 0.5109, -0.0026, -0.0007], ["Sr", "1a", 0.5, 0.4883, 0.4956], ["Sr", "1a", 0.5039, 0.9877, 0.4962], ["Ca", "1a", 0.5201, 0.4971, -0.0005], ["Ca", "1a", 0.9987, 0.4986, 0.0002], ["Ca", "1a", 0.9897, 0.48, 0.4962], ["Mn", "1a", 0.25, 0.2456, 0.2479], ["Mn", "1a", 0.7528, 0.2455, 0.749], ["Mn", "1a", 0.7536, 0.7399, 0.2468], ["Mn", "1a", 0.7538, 0.7399, 0.749], ["Mn", "1a", 0.7528, 0.2453, 0.247], ["Ti", "1a", 0.2501, 0.2464, 0.7494], ["Ti", "1a", 0.25, 0.7383, 0.2471], ["Ti", "1a", 0.2501, 0.739, 0.7489], ["O", "1a", -0.0038, 0.2278, 0.7277], ["O", "1a", -0.0018, 0.7584, 0.7699], ["O", "1a", -0.0018, 0.752, 0.2258], ["O", "1a", 0, 0.2329, 0.2726], ["O", "1a", 0.2723, 0.2154, 0.4935], ["O", "1a", 0.2311, 0.4887, 0.2846], ["O", "1a", 0.241, 0.7702, 0.497], ["O", "1a", 0.226, 0.4923, 0.7104], ["O", "1a", 0.262, -0.0026, 0.2182], ["O", "1a", 0.2266, 0.2798, 0.002], ["O", "1a", 0.2702, 0.7, 0.998], ["O", "1a", 0.2664, 0.9938, 0.776], ["O", "1a", 0.5028, 0.2663, 0.2209], ["O", "1a", 0.5067, 0.269, 0.7719], ["O", "1a", 0.5083, 0.7273, 0.261], ["O", "1a", 0.5085, 0.7216, 0.7342], ["O", "1a", 0.7751, 0.2363, 0.9985], ["O", "1a", 0.7309, 0.7486, 0.9979], ["O", "1a", 0.7398, 0.9936, 0.2591], ["O", "1a", 0.734, 0.9933, 0.7363], ["O", "1a", 0.734, 0.2597, 0.4974], ["O", "1a", 0.7808, 0.4928, 0.7656], ["O", "1a", 0.773, 0.4927, 0.2291], ["O", "1a", 0.7773, 0.7221, 0.4973]], "relaxed_in": "r²SCAN+U (U = 1.7 eV on Mn and 1.4 eV on Ti)", "starting_structure": "a calculated one from the Materials Project"}, "ground_state": {"method": "r²SCAN+U", "program": "dft", "energy_above_hull_meV_per_atom": 30, "band_gap_eV": 1.03, "magnetic_order": "ferrimagnetic", "kind_of_order_is_decided_in_this_method": false}, "notes_on_the_results": {"notes": ["Both edges belong to the minority spin.", "The remaining notes are on the crystal's structure and ground state.", "The magnetic order is undecided, since the lowest states are too close to rank with confidence.", "In rougher runs, whose k-points may differ, another magnetic order lies only 1.7 meV per Mn above the one that is given, and has a gap in r²SCAN+U that is about 0.3 eV narrower."]}, "run_times": {"this_property": ["HSE06 single point (40 atoms, 16 k-points, spin-polarised): 2.4 min on 16 vCPUs (Intel Xeon)."]}}